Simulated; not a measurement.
{"formula": "Nb4Zn", "space_group": "Fmmm", "property": "plasma frequency and Fermi velocity", "method": {"name": "r²SCAN", "program": "The DFT code and BoltzTraP2 26.3.1", "known_error": "In our tests on 28 metals, its plasma frequencies missed the measured ones by 13% in the median and were mostly too high, most of all in the magnets Fe and FeSn, at 1.7 and 2.6 times the measured."}, "notes": ["BoltzTraP2 interpolated the bands from 1052 irreducible k-points. The sums over the Fermi surface are at 300 K, without spin–orbit coupling. The plasma frequency is Drude's, unscreened. All electrons are taken to have one mean free path λ, which isn't calculated. Correlations that make electrons heavier are left out."], "structure": {"cell": {"a": 3.403, "b": 4.366, "c": 23.286}, "sites": [["Nb", "8i", 0, 0, 0.1983], ["Nb", "8i", 0, 0, 0.4047], ["Zn", "4a", 0, 0, 0]], "relaxed_in": "r²SCAN", "starting_structure": "a calculated one, made by putting other elements into a structure from the Materials Project or the Crystallography Open Database and relaxing it with the learned potential PET-OMat"}, "values": {"plasma_frequency_eV": 6.16, "rms_fermi_velocity_1e5_m_per_s": 5.58, "resistivity_times_mean_free_path_1e-16_ohm_m2": 7.86, "lowest_plasma_frequency_eV": 4.78, "highest_plasma_frequency_eV": 7.21, "resistivity_times_mean_free_path_along_best_axis_1e-16_ohm_m2": 5.67, "resistivity_times_mean_free_path_along_worst_axis_1e-16_ohm_m2": 13.2}, "ground_state": {"method": "r²SCAN", "program": "dft", "energy_above_hull_meV_per_atom": 48, "magnetic_order": "none"}, "notes_on_the_results": {"notes": ["The plasma frequency is 7.21 eV along a, 6.24 along b and 4.78 along c, with a root mean square of 6.16. On their own k-mesh, these sums have 0.81 states per eV and atom at the Fermi level.", "The resistivity times λ is 5.67 × 10⁻¹⁶ Ω m² along a, 7.69 along b and 13.2 along c, with a harmonic mean of 7.86."]}, "run_times": {"this_property": ["r²SCAN single point with band energies, 4 runs (5 atoms, 504 k-points): from 14 s (bands at 154 k-points) to 24 s (bands at 447 k-points) on 4 vCPUs (AMD EPYC), summing to 79 s.", "r²SCAN single point with band energies (5 atoms, 504 k-points, bands at 1,052 k-points): 9 s on 16 vCPUs (AMD EPYC).", "BoltzTraP2, band interpolation and Boltzmann transport, 3 runs (5 atoms, 6 bands): from 10 s (154 irreducible k-points) to 16 s (1,052 irreducible k-points) on 4 vCPUs (Intel Xeon), summing to 37 s.", "Together these used 10 vCPU-minutes."]}}